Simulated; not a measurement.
{"fragment": "C2H2", "formula": "C2H2", "covered_by": "Al*, 16 in the cell, or 15.6 a nm²", "face": "IrAl(110)", "about": "Part of a network of reactions for the thermal atomic layer deposition of IrAl on itself. The slab was cut from the crystal at rev-vdW-DF2's lattice (a = 3.006 Å), and is 6.5 Å thick, with its lowest 50% of atoms held and Al and Ir outermost. In rev-vdW-DF2 it had the lowest surface energy, by only 1 to 3%, of 8 endings of 5 low-index faces that aren't polar, each in its smallest cell, at chemical potentials midway between those of the film's equilibria with its two neighbouring solids. In rev-vdW-DF2's tests of this slab with Cl, CO and an adatom, a finer k-mesh than the energies' moved an energy of adsorption by up to 0.04 eV (2.2%), a wider cell (where the site was the same) by 0.02 eV (1.0%), and more held layers by 0.08 eV (4.1%), where the percentages are of those energies' mean size.", "method": "Plane-wave PAW DFT in our DFT code. rev-vdW-DF2 made the structures and vibrations, from starts that learned potentials proposed, and r²SCAN+rVV10, optB88-vdW and RPBE are single points on those structures. optB88-vdW is close kin to rev-vdW-DF2, so their agreement shows little. RPBE has no dispersion, so it binds large fragments too weakly, to the slab and to each other. A star marks what is adsorbed. Energies are electronic, with no zero-point energy unless they say so. PET-MAD ran with D3 dispersion. The slab is Al32Ir32, with its lowest 32 atoms held, in a cell of 1.02 nm² by 25 Å, with a dipole correction. Its k-mesh is 2×2 shifted for structures and 3×3 for energies, which are extrapolated from a Gaussian smearing of 0.2 eV. Each energy had a search for lower electronic states. rev-vdW-DF2's also tested for a magnet, and the other methods have spin only where it found one. In a bond or a structure the slab's atoms are marked (s) and the layer's (l), and z is from the slab's highest atom under the layer alone. Atoms count as bonded within 1.22 times the sum of their covalent radii plus 0.1 Å, and hollows of different stacking aren't told apart. Wavenumbers are with the slab held still, so by the reduced mass the stretch of a bond to one of its atoms is too low, by up to about half where that atom is much the lighter. The layer is held still too, so the stretch of a heavy atom's bond to one of its light atoms can be several times too low. The layer serves as the surface. Its atoms stay near their places in the lowest arrangement found in which all touch the slab, and none of the slab's moves by over about 1.8 Å. Each energy is taken against that layer alone. Whatever the equation names is added to the whole layer. Whether such a layer would form, or last at a process's temperature, isn't tested here.", "the_layer_alone_in_rev-vdW-DF2": {"copies_by_their_bonds": {"Al to 1 Al and 2 Ir": 8, "Al to 2 Al and 1 Ir": 8}, "contacts_of_bonding_length_between_copies": {"Al–Al": 48}}, "known_errors": ["Against 9 binding energies of H, O and small molecules on Ru, Rh and Ir, derived from measurements, the mean absolute error was 0.33 eV (29% of the mean size) in rev-vdW-DF2, 0.49 (43%) in r²SCAN+rVV10, 0.33 (29%) in optB88-vdW and 0.29 (25%) in RPBE. In rev-vdW-DF2, all of them were too strong. RPBE's error is mostly that of NH₃ and two alkanes, which it binds too weakly or not at all. In rev-vdW-DF2, 7 differences between them of over 0.2 eV (0.61 on average) were 25% off, and 100% had the right sign. So rev-vdW-DF2 missed our pass mark (0.2 eV and 25%, with differences under 50% off and 85% right in sign). Trends between faces are barely tested. No measured case had a halogen, a precursor or a large ligand, or was on Mo or a compound.", "That check is of clean faces. Among spectators only two values were checked, water's binding among O on Ru and CO's barrier to burning among O on Rh (with 0.44 of a layer, against the measured 0.5), and the mean absolute error was 0.18 eV (20% of the mean size) in rev-vdW-DF2, 0.33 (37%) in r²SCAN+rVV10, 0.18 (21%) in optB88-vdW and 0.27 (30%) in RPBE. These are too few for a pass.", "A lower arrangement may exist. A fragment that is no step's reactant has seldom had such a start.", "Of 161 random states and tops on covered faces, a search twice as long from another seed found one lower by over 0.1 eV for 29 (18%), by 1.12 eV at most, and only a higher one for 25. It found one for 1 of the 2 that had none.", "In 14 random cases with no spin in the narrower cells, VASP's r²SCAN+rVV10 gave the saddles' heights over their two ends within 0.008 eV of this program's on average (1.0% of their mean size), and 0.04 eV at worst."], "search": "The learned potential PET-MAD relaxed 40 starts, and then 16 changes to the lowest. Another learned potential relaxed the lowest again, with more starts. DFT relaxed 2 of the proposed structures.", "reaction": "C2H2(g) → C2H2*", "its_energy_eV": {"covered": {"rev-vdW-DF2": -2.15, "r²SCAN+rVV10": -2.49, "optB88-vdW": -2.15, "RPBE": -1.4, "range": "1.09 eV, 53% of their mean size (0.34 eV without RPBE)", "signs": "agree"}, "clean": {"rev-vdW-DF2": -2.75, "r²SCAN+rVV10": -3.1, "optB88-vdW": -2.6, "RPBE": -2.08}}, "rise_from_the_clean_face_eV": {"rev-vdW-DF2": 0.6, "r²SCAN+rVV10": 0.61, "optB88-vdW": 0.45, "RPBE": 0.68, "range": "0.23 eV, 39% of their mean size (0.16 eV without RPBE)", "signs": "agree"}, "in_rev-vdW-DF2": {"bonded": "C to 3 Al (×2)", "bonded_on_the_clean_face": "C to 2 Al and 1 Ir (×2)", "bonds_to_the_slab_Å": {"C1–Al(l)": [1.95, 2.13, 2.13], "C3–Al(l)": [1.97, 2.1, 2.11]}, "own_bonds_Å": {"C1–H2": 1.1, "C1–C3": 1.51, "C3–H4": 1.1}, "bader_charge_e": "not given, as its basins were doubtful", "work_function_eV": {"the_layer_alone": 4.38, "with_it": 4.03}, "wavenumbers_cm-1": "185 359 377 422 543 702 732 991 1008 1181 2999 3027", "structure_Å": "C1 0.00 0.00 3.48; H2 -0.31 0.22 4.50; C3 1.23 -0.86 3.34; H4 1.67 -1.18 4.30; Al(l) -0.43 -1.81 2.45; Al(l) -1.06 0.75 2.02; Al(l) 1.57 1.01 2.45; Al(l) 2.42 -1.71 2.01"}, "run_times": ["a search for a fragment's layers with the learned potential PET-MAD (84 atoms): 885 s on 16 vCPUs (AMD EPYC).", "anneals by molecular dynamics, and relaxations with a learned potential, and not DFT (80 atoms): 128 s on one shared H100.", "relaxations with a learned potential, and not DFT, 2 runs (80 to 84 atoms): 1 to 15 s each on one shared H100.", "rev-vdW-DF2 relaxation of a slab in our DFT code, 6 runs (80 to 84 atoms): 38 to 115 s each on 16 vCPUs (AMD EPYC, Intel Xeon).", "rev-vdW-DF2 single point on a slab in our DFT code, with a search for lower electronic states, 4 runs (80 to 84 atoms): 15 to 377 s each on 16 vCPUs (AMD EPYC).", "a search for a fragment's poses with the learned potential PET-MAD (84 atoms): 147 s on 16 vCPUs (AMD EPYC).", "r²SCAN+rVV10 single point on a slab in our DFT code, with a search for lower electronic states, 2 runs (80 to 84 atoms): 114 to 145 s each on 16 vCPUs (AMD EPYC, Intel Xeon).", "optB88-vdW single point on a slab in our DFT code, with a search for lower electronic states, 2 runs (80 to 84 atoms): 30 to 108 s each on 16 vCPUs (AMD EPYC, Intel Xeon).", "RPBE single point on a slab in our DFT code, with a search for lower electronic states, 2 runs (80 to 84 atoms): 28 to 111 s each on 16 vCPUs (AMD EPYC, Intel Xeon).", "rev-vdW-DF2 force constants of an adsorbate by finite differences in our DFT code (84 atoms): 808 s on 16 vCPUs (Intel Xeon)."]}